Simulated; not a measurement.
{"formula": "SrPd4Ga2Al", "space_group": "R-3m", "property": "relaxed structure and formation energy", "method": {"name": "r²SCAN", "program": "dft", "known_error": "On alloys and other crystals with few anions or none in our tests, it missed measured formation enthalpies by 0.05 eV per atom and volumes by 1.5% on average. Its competing phases and elements may have used any of our builds. Put on one zero, their energies agreed within 0.13 meV per atom in nine of ten, but about one magnetic run in fifty ended in another state."}, "notes": ["A learned potential took the relaxation's first steps, and DFT finished it. No distortion of lower symmetry was looked for, except any that an order of spins or orbitals brings, so the crystal may be unstable against one.", "The hull is built from a list of measured and predicted phases of these elements, in the same method. Most of those were relaxed by a learned potential and then loosely by DFT, which in a few left the potential's cell as it was.", "In our tests the cohesive energies of 22 transition metals missed by 0.4 eV per atom on average, and a compound carries its elements' errors in proportion.", "The states at the Fermi level are averaged over about 0.1 eV.", "A label such as Pd1 counts that element's sites, in the structure's order.", "Our list of phases has no other structure of this formula, so none was compared."], "structure": {"cell": {"a": 4.309, "c": 26.98}, "sites": [["Sr", "3a", 0, 0, 0], ["Pd", "6c", 0, 0, 0.1369], ["Pd", "6c", 0, 0, 0.4103], ["Ga", "6c", 0, 0, 0.2387], ["Al", "3b", 0, 0, 0.5]], "relaxed_in": "r²SCAN", "before_relaxation": {"source": "a calculated one from the Alexandria database", "space_group": "R-3m", "cell": {"a": 4.338, "c": 27.329}, "sites": [["Sr", "3a", 0, 0, 0], ["Pd", "6c", 0, 0, 0.1372], ["Pd", "6c", 0, 0, 0.41], ["Ga", "6c", 0, 0, 0.2401], ["Al", "3b", 0, 0, 0.5]]}}, "values": {"formation_energy_eV_per_atom": -0.728, "energy_above_hull_meV_per_atom": 113, "cohesive_energy_eV_per_atom": 4.16, "band_gap_eV": 0.0, "states_at_fermi_level_per_eV_per_atom": 0.46, "unenhanced_sommerfeld_coefficient_mJ_per_K2_per_mol_of_atoms": 1.09, "density_g_per_cm3": 7.81, "volume_Å3_per_atom": 18.08, "magnetic_order": "none", "dimensions_of_bonding": 3, "is_polar": false, "nearest_neighbours_Å": {"Pd–Al": 2.42, "Pd–Ga": 2.53, "Sr–Pd": 3.24}, "neighbours": {"Sr": "6 Pd at 3.24 Å and 6 Ga at 3.56 Å", "Pd1": "3 Al at 2.61 Å, 4 Ga (3 at 2.74 and 1 at 2.75 Å) and 6 Pd (3 at 2.96 and 3 at 2.97 Å)", "Pd2": "1 Al at 2.42 Å, 3 Ga at 2.53 Å, 3 Pd at 2.97 Å and 3 Sr at 3.24 Å", "Ga": "7 Pd (3 at 2.53, 3 at 2.74 and 1 at 2.75 Å), 3 Al at 3.16 Å and 3 Sr at 3.56 Å", "Al": "8 Pd (2 at 2.42 and 6 at 2.61 Å) [cube]"}, "lowest_mixture_of_other_formulas": [{"formula": "SrPd3Ga2", "space_group": "P6/mmm", "share_of_atoms": 0.75, "formation_energy_eV_per_atom": -0.812, "structure_is_from": "OQMD"}, {"formula": "PdAl", "space_group": "P2_13", "share_of_atoms": 0.25, "formation_energy_eV_per_atom": -0.926, "structure_is_from": "the Materials Project"}], "energy_above_that_mixture_meV_per_atom": 113}, "notes_on_the_results": {"notes": ["The formation energy is relative to fcc Sr (ferromagnetic in r²SCAN, unlike the real metal; the moments lower that metal by about 8 meV per Sr atom), fcc Pd (ferromagnetic in r²SCAN, unlike the real metal; the moments lower that metal by about 10 meV per Pd atom), α-Ga and fcc Al.", "No lower state came from starting with parallel spins."]}, "run_times": {"relaxation_and_ground_state": ["The learned potential PET-MAD, first guess at the structure, which DFT may not use (8 atoms): 10 s on 4 vCPUs (AMD EPYC).", "r²SCAN single point, 5 runs (8 atoms): from 9 s (256 k-points, light settings) to 20 s (722 k-points) on 4 vCPUs (Intel Xeon), summing to 76 s.", "r²SCAN relaxation, 2 runs (8 atoms, 5 steps): 13 s (338 k-points) and 14 s (722 k-points) on 16 vCPUs (Intel Xeon).", "r²SCAN single point with band energies (8 atoms, 392 k-points, bands at 156 k-points): 11 s on 16 vCPUs (Intel Xeon).", "Together these used 16 vCPU-minutes."]}}